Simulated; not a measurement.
{"formula": "Cs4U3NpS12", "space_group": "Im-3m", "property": "orbital make-up of the electronic states", "method": {"name": "r²SCAN+rVV10, with Löwdin's projections of the states", "program": "our DFT code", "known_error": "In our tests on 61 crystals, our DFT code and VASP agreed within 0.05 eV on a centre and 1 point on a share nine times in ten, but another choice of orbitals often changes a share by 10 to 60% of itself, and typically moves a centre by 0.1 eV, or by 0.3 for an early metal's d and 0.7 for a metal's p."}, "notes": ["Our DFT code projects the states on free atoms' orbitals, made orthogonal by Löwdin's method, and our own script averages over energy, so counts and shares are approximate.", "The remaining notes are on the crystal's structure and ground state.", "A partly filled 5f shell has several states in r²SCAN, and a calculation can end in one that is up to 0.1 eV per atom above the lowest, with another gap and another ranking of the magnetic orders.", "The ground state's moments on uranium and neptunium are the spins alone, without the orbital moments that spin–orbit coupling brings. The real moments on uranium and neptunium, and their order, may be quite different, or they may vanish.", "r²SCAN puts the filled 5f levels of uranium and neptunium too high and the empty ones too low, so the real gap may be much wider than r²SCAN's.", "The ground state's two gaps alone don't show whether spin–orbit coupling has inverted the bands.", "With spin–orbit coupling a gap in r²SCAN+rVV10 is usually too narrow, unless the bands are inverted, so it needn't be nearer the real one than the gap without.", "r²SCAN+rVV10 can choose the wrong magnetic order, or give one to a crystal that really has none."], "caution": "The crystal's structure or ground state is in some doubt; see the notes after the results.", "values": {"filled_shells": null, "shares_of_the_band_edges_percent": null}, "structure": {"cell": {"a": 10.444}, "sites": [["Cs", "8c", 0.25, 0.25, 0.25], ["U", "6b", 0, 0.5, 0.5], ["Np", "2a", 0, 0, 0], ["S", "12d", 0.25, 0, 0.5], ["S", "12e", 0.2555, 0, 0]], "relaxed_in": "r²SCAN+rVV10", "starting_structure": "a calculated one from the Alexandria database"}, "ground_state": {"method": "r²SCAN+rVV10", "program": "our DFT code", "energy_above_hull_meV_per_atom": 0, "magnetic_order": "ferrimagnetic", "kind_of_order_is_decided_in_this_method": false}, "notes_on_the_results": {"notes": ["A run for this analysis departs from the ground state's: the energy differs by over 25 meV per atom. So one of the two isn't converged, or they are in different states. For that reason its figures, which follow, don't count as the crystal's values. Filled states per atom, of the shells that this analysis covers, with their centre, and in brackets their mean energies around the 10% and the 90% mark: Cs 5p, 6.0 electrons at −7.39 eV (−7.50 to −6.85); U 6d, 2.8 electrons at −4.67 eV (−12.08 to −2.10); U 5f, 2.8 electrons at −1.37 eV (−2.50 to −0.34); Np 6d, 2.3 electrons at −4.41 eV (−11.93 to −1.92); Np 5f, 3.6 electrons at −0.63 eV (−2.12 to 0.00); S 3p, 4.5 electrons at −2.10 eV (−3.54 to −0.91). Energies are from the valence-band top, and states are counted down to −12 eV, or −17 for Cs 5p, U 6d, Np 6d and S 3p. A shell may have gaps between its marks, and a little weight in a distant band can pull either one far out. The d shells of U and Np are wide enough to take in part of their neighbours' states, so their counts can be too high. The highest energy at which Cs 5p holds most of the states is −7.23 eV, and the next band begins 2.95 eV above that. In reality the 5f states of U and Np are much changed by spin–orbit coupling and by correlation, which are left out, so their figures are only a rough guide.", "A run for this analysis departs from the ground state's: the energy differs by over 25 meV per atom. So one of the two isn't converged, or they are in different states. For that reason its figures, which follow, don't count as the crystal's values. States within 0.3 eV of the valence-band top: 64% Np 5f, 26% S 3p, 8% U 5f and 1% U 6d. The highest filled state itself is 100% Np 5f. States within 0.3 eV of the conduction-band bottom: 75% U 5f, 12% Np 5f, 9% S 3p and 1% U 6d. The lowest empty state itself is 100% U 5f. The analysis covers only U 6d, U 5f, Np 6d, Np 5f and S 3p, so any other shell, such as the s of Cs, U and Np, counts among the other orbitals, however large its part. The other spin's edge lies 0.02 eV below the top and 0.03 eV above the bottom. The top and the bottom have opposite spins. In reality the 5f states of U and Np are much changed by spin–orbit coupling and by correlation, which are left out, so their figures are only a rough guide.", "The remaining notes are on the crystal's structure and ground state.", "The magnetic order is undecided, since the lowest states are too close to rank with confidence.", "A distortion to a lower symmetry shifts atoms by up to 0.05 Å, which is averaged out in the structure that is given."]}, "run_times": {"this_property": ["Our DFT code, r²SCAN+rVV10 single point with density of states, 2 runs (20 atoms, 8×8×8 k-mesh for the density of states, spin-polarised): 2.0 min (4×4×4 k-mesh) and 3.5 min (6×6×6 k-mesh) on 16 vCPUs (Intel Xeon)."]}}